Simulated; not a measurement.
{"fragment": "SiI2CH2CHCH2", "formula": "SiC3H5I2", "face": "NiSi₂(111)", "about": "Part of a network of reactions for the thermal atomic layer deposition of NiSi2 on itself. The slab was cut from the crystal at rev-vdW-DF2's lattice (a = 5.437 Å), and is 10.9 Å thick, with its lowest 50% of atoms held and Si outermost. In rev-vdW-DF2 it had the lowest surface energy of 18 endings of 9 low-index faces that aren't polar, each in its smallest cell, at chemical potentials midway between those of the film's equilibria with its two neighbouring solids. In rev-vdW-DF2's tests of this slab with Cl, CO and an adatom, a finer k-mesh than the energies' moved an energy of adsorption by up to 0.02 eV (2.5%), a wider cell (where the site was the same) by 0.009 eV (1.1%), and more held layers by 0.01 eV (1.2%), where the percentages are of those energies' mean size.", "method": "Plane-wave PAW DFT. rev-vdW-DF2 made the structures and vibrations, from starts that learned potentials proposed, and r²SCAN+rVV10, optB88-vdW and RPBE are single points on those structures. optB88-vdW is close kin to rev-vdW-DF2, so their agreement shows little, and RPBE has no dispersion, so it binds large fragments too weakly. A star marks what is adsorbed. Each fragment is alone in its cell on a clean face, where a film that grows is crowded and rough. Energies are electronic, with no zero-point energy unless they say so. The slab is Ni36Si72, with its lowest 54 atoms held, in a cell of 1.15 nm² by 27.5 Å, with a dipole correction. Its k-mesh is 2×2 shifted for structures and 3×3 shifted for energies, which are extrapolated from a Gaussian smearing of 0.2 eV. Each energy had a search for lower electronic states. rev-vdW-DF2's also tested for a magnet, and the other methods have spin only where it found one. Free molecules and solids were relaxed in rev-vdW-DF2 too, in cells and meshes of their own, and each method has one cutoff for them and the slab. Atoms count as bonded within 1.22 times the sum of their covalent radii plus 0.1 Å, and hollows of different stacking aren't told apart. Wavenumbers are with the slab held still, so by the reduced mass the stretch of a bond to one of its atoms is too low, by up to about half where that atom is much the lighter.", "search": "The learned potential PET-MAD relaxed 112 starts, which were made by docking it at random sites. It then tried 96 changes to the lowest. Another learned potential relaxed 144 more starts. DFT relaxed 2 of the proposed structures.", "known_errors": ["Against 9 binding energies of H, O and small molecules on Ru, Rh and Ir, derived from measurements, the mean absolute error was 0.33 eV (29% of the mean size) in rev-vdW-DF2, 0.49 (43%) in r²SCAN+rVV10, 0.33 (29%) in optB88-vdW and 0.29 (25%) in RPBE. In rev-vdW-DF2, all of them were too strong. RPBE's error is mostly that of NH₃ and two alkanes, which it binds too weakly or not at all. In rev-vdW-DF2, 7 differences between them of over 0.2 eV (0.61 on average) were 25% off, and 100% had the right sign. So rev-vdW-DF2 missed our pass mark (0.2 eV and 25%, with differences under 50% off and 85% right in sign). Trends between faces are barely tested. No measured case had a halogen, a precursor or a large ligand, or was on Mo or a compound.", "A random 75 early fragments were searched again, about three times as hard and from another seed. In rev-vdW-DF2 that found a state over 0.1 eV lower (3% of a mean formation energy) in 6 of them, by at most 0.8 eV. The larger ones among them had had about 50 to 65 starts on PET-MAD, where later ones have 112."], "first_starts_that_became_something_else_on_PET-MAD": {"SiICH2CHCH2* + I*": 14, "SiCH2CHCH2* + 2 I*": 2, "[I][Si]12([I])[CH2][CH]1[CH2]2*": 1, "cyclo[CH(CH2)CH2SiI]* + I*": 1}, "formation_energy_eV": {"reaction": "3 CH4(g) + SiH4(g) + 2 HI(g) → SiI2CH2CHCH2* + 6.5 H2(g)", "rev-vdW-DF2": -0.29, "r²SCAN+rVV10": -0.17, "optB88-vdW": -0.44, "RPBE": 1.64, "range": "2.08 eV, 328% of their mean size (0.27 eV without RPBE)", "signs": "differ, but only by RPBE's"}, "in_rev-vdW-DF2": {"bonded": "C to 1 Si (×2); Si to 1 Si", "bonds_to_the_slab_Å": {"C1–Si(s)": [1.95], "C4–Si(s)": [2.0], "Si9–Si(s)": [2.34]}, "own_bonds_Å": {"C1–C4": 1.57, "C4–C6": 1.54, "C6–Si9": 1.91, "Si9–I10": 2.5, "Si9–I11": 2.5}, "bader_charge_e": -1.23, "bader_charges_e": {"C1": -0.62, "C4": -0.53, "C6": -0.66, "Si9": 1.42, "I10": -0.48, "I11": -0.47}, "work_function_eV": {"clean": 4.74, "with_it": 4.66}, "largest_move_of_a_slab_atom_Å": 0.27, "poses_and_their_eV_above_it_on_the_structures_mesh": [["C to 1 Si (×2); Si to 1 Si", 0.0], ["C to 1 Si (×2); Si to 1 Si", 0.09]], "structure_Å": "C1 0.00 0.00 1.81; H2 -0.77 -0.72 2.14; H3 0.84 -0.09 2.52; C4 -0.59 1.46 1.87; H5 -1.57 1.38 2.37; C6 0.27 2.41 2.72; H7 0.25 2.10 3.78; H8 -0.15 3.43 2.69; Si9 2.11 2.62 2.27; I10 3.53 0.97 3.50; I11 2.78 4.86 3.14; Si(s) 0.57 -0.72 0.09; Si(s) -1.13 2.27 0.13; Si(s) 2.59 2.47 -0.02"}, "run_times": ["a search for a fragment's poses with the learned potential PET-MAD (119 atoms): 994 s on 16 vCPUs (Intel Xeon).", "relaxations with a learned potential, and not DFT (119 atoms): 29 s on one shared H100.", "rev-vdW-DF2 relaxation of a slab, 3 runs (108 to 119 atoms): 33 to 143 s each on 16 vCPUs (AMD EPYC, Intel Xeon).", "rev-vdW-DF2 single point on a slab, with a search for lower electronic states, 3 runs (108 to 119 atoms): 26 to 625 s each on 16 vCPUs (AMD EPYC, Intel Xeon).", "r²SCAN+rVV10 single point on a slab, with a search for lower electronic states, 2 runs (108 to 119 atoms): 128 to 596 s each on 16 vCPUs (AMD EPYC, Intel Xeon).", "optB88-vdW single point on a slab, with a search for lower electronic states, 2 runs (108 to 119 atoms): 47 to 206 s each on 16 vCPUs (AMD EPYC, Intel Xeon).", "RPBE single point on a slab, with a search for lower electronic states, 2 runs (108 to 119 atoms): 45 to 62 s each on 16 vCPUs (AMD EPYC).", "rev-vdW-DF2 force constants of an adsorbate by finite differences in the DFT code, 2 runs (119 atoms): 424 to 529 s each on 16 vCPUs (AMD EPYC)."]}